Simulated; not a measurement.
{"material": "amorphous SiO₂/largely crystalline HfO₂ with an oxide layer of 75% W and 25% Lu", "family": "dipole layers between amorphous silica and largely crystalline hafnia", "design": {"dopant": "Lu", "codopant": "W", "share": 75}, "added_cations_1e14_per_cm2": {"Lu": 1.81, "W": 5.44}, "method": "Learned potentials made this structure. NEP89 quenched the two films, and PET-MAD relaxed them, and then, with every mass set to 25 u, melted the middle of the stack at 5000 K, held it at 3200 K for 4.5 ps, cooled it to 1400 K in 9 ps and then to 100 K, and relaxed it. r²SCAN at 500 eV (PAW, Γ point, dipole correction) then relaxed it for up to 12 steps, towards 0.12 eV/Å. Atoms tagged 0 stayed where the potentials put them, and those tagged 2 moved as one body. The undoped stacks' and crystalline oxides' values were calculated beforehand in the DFT code, with the same PAW files. A threshold shift is the vacuum step of a blank, which is the same stack with a layer of HfO₂, less this stack's.", "check_against_measurements": "This method missed its check: for six elements, differences between mean shifts were 0.32 V off, where 0.25 was allowed and predicting no change gives 0.44. That supports a large change's direction, and not its size. The other quantities are unchecked. No measured shift was compared for Lu. No measured shift was compared for W.", "limits": "There is no silicon channel, gate metal or fixed charge, and the layer was put at the interface by hand. The potentials have no explicit long-range electrostatics. PET-MAD's energies favour large dipoles more than r²SCAN's do, so it probably exaggerates differences between layers. The slab's free faces can set its gap. The melt's height is fixed by an assumed volume for each oxide, which the added thickness mostly repeats.", "note": "This is one small glass. Its step scatters from glass to glass by 0.6 to 1.2 V, depending on the layer, so only the mean of many is a prediction. A state's shares are as the DFT code divides it among the atoms, and another division would give other shares.", "zero_of_the_shifts": "The blank only adds HfO₂ to HfO₂, which should shift nothing, yet its vacuum step lies 0.26 ± 0.05 V from that of the stack with no layer, for an unknown cause. So the zero of these shifts is unsure by about that much, and those from the blank were mostly more negative than the measured ones. This layer's mean shift is negative from the blank and positive from the stack with no layer, so the calculation doesn't show which way it moves a threshold.", "threshold_shift_of_all_cells_V": {"mean": -0.038, "standard_error": 0.074, "cells": 126, "mean_from_the_stack_with_no_layer": 0.243}, "r2SCAN": {"vacuum_step_hafnia_less_silica_eV": -1.367, "slab_gap_eV": 3.1, "highest_filled_state_shares": {"Si": 0.0, "O": 0.96, "Hf": 0.03, "W": 0.01, "Lu": 0.0}, "lowest_empty_state_shares": {"Si": 0.0, "O": 0.4, "Hf": 0.03, "W": 0.55, "Lu": 0.01}, "threshold_shift_V": -0.106, "largest_force_left_eV_per_angstrom": 0.086, "dopants": {"Lu": {"effective_coordination_number": 6.07, "oxygen_bond_angstrom": 2.25, "share_of_its_oxygens_on_Si": 0.17, "share_of_its_oxygens_on_Hf": 0.17}, "W": {"effective_coordination_number": 4.35, "oxygen_bond_angstrom": 1.828, "share_of_its_oxygens_on_Si": 0.04, "share_of_its_oxygens_on_Hf": 0.4}}, "Si_O_Si_bridges": 47, "oxygens_on_one_Si": 2, "O_O_bonds": 0}, "structure_from_the_learned_potentials": {"cell_angstrom": [10.5, 10.5, 30.0], "elements": "Si Si O O O O O Si O O Si O O O Si O O O Si O O Si Si O O O O Si O O O O Si O Si O Si O Si O O O O O Si O Si Si Si O O Si Si O O O O O O Si O O O O O Si O Si Si O Si O O O O Hf O Hf Hf Hf O O O O O O Hf Hf Hf O O O Hf Hf Hf O O O O O Hf O O O O Hf Hf O O Hf O Hf O O O Hf Hf O O O Hf Hf O O Hf O Hf Hf O Hf O Hf O O O O O O O O O O O O O O W O W O O O O O W O O W W O Lu O O O O O O O O Lu O W O", "tags": "00011101010000001100100100011011000111101101111110000000010110110001011022212212211211211212211211212222111122221212121212111122212211111111222211111111111111111111111111111", "positions_angstrom": [[7.484, 8.54, 6.001], [7.099, 0.85, 5.99], [1.597, 6.34, 5.659], [5.517, 8.965, 15.616], [5.284, 4.282, 11.892], [9.941, 0.877, 10.994], [4.735, 9.194, 8.668], [1.912, 8.96, 11.397], [6.748, 2.186, 5.123], [0.362, 8.974, 10.949], [2.865, 2.581, 6.126], [6.34, 3.605, 7.234], [8.898, 7.745, 6.048], [1.711, 3.65, 5.69], [1.023, 4.974, 6.3], [5.766, 0.5, 6.89], [2.722, 5.088, 12.242], [8.141, 4.271, 11.656], [5.43, 6.338, 5.765], [4.28, 2.982, 5.486], [6.648, 2.427, 10.716], [6.027, 9.98, 8.14], [9.657, 0.68, 7.82], [0.074, 3.282, 11.112], [5.428, 6.012, 7.38], [2.886, 7.628, 7.616], [1.308, 4.886, 7.903], [3.697, 3.939, 11.656], [1.56, 6.238, 10.136], [9.919, 5.189, 6.109], [6.596, 0.172, 9.509], [0.051, 5.635, 12.175], [6.574, 5.019, 8.017], [10.076, 2.051, 8.614], [5.82, 3.424, 5.693], [1.781, 1.734, 9.893], [5.708, 1.165, 10.434], [3.268, 2.483, 12.266], [1.577, 6.135, 11.769], [6.456, 7.503, 5.335], [4.367, 1.437, 9.592], [9.718, 5.18, 9.712], [7.07, 8.876, 7.549], [1.988, 7.613, 12.32], [6.651, 4.029, 11.013], [6.485, 4.798, 9.595], [9.663, 4.615, 11.231], [3.557, 0.911, 12.575], [9.618, 9.874, 10.513], [3.097, 2.569, 7.726], [2.08, 8.963, 5.53], [1.762, 10.338, 6.36], [2.645, 7.499, 6.011], [8.332, 1.097, 7.01], [2.472, 10.2, 7.804], [7.482, 9.965, 5.19], [10.321, 6.966, 8.059], [2.734, 8.723, 10.047], [4.007, 6.961, 5.322], [0.524, 5.826, 8.982], [2.439, 10.348, 12.04], [2.395, 1.121, 5.605], [9.432, 9.976, 8.904], [3.422, 3.821, 10.049], [0.201, 0.15, 6.69], [9.241, 6.435, 6.938], [7.943, 5.784, 7.63], [0.211, 2.018, 10.14], [3.154, 8.936, 8.538], [8.382, 9.221, 11.345], [3.123, 2.415, 9.299], [5.884, 4.93, 5.037], [5.604, 4.193, 22.946], [5.607, 7.694, 22.94], [8.132, 0.7, 23.141], [5.393, 7.656, 20.855], [8.129, 7.698, 23.137], [4.348, 0.693, 24.524], [0.147, 0.702, 20.65], [9.598, 4.196, 24.536], [2.878, 7.69, 23.131], [7.88, 10.381, 15.328], [3.988, 4.308, 19.23], [0.357, 0.706, 22.942], [6.699, 9.461, 21.269], [9.484, 9.555, 21.13], [4.349, 4.191, 24.529], [2.72, 9.227, 19.505], [0.114, 7.785, 20.807], [5.638, 2.445, 24.903], [3.88, 0.626, 14.09], [0.353, 4.194, 22.953], [9.598, 7.697, 24.524], [2.717, 2.629, 19.435], [7.961, 6.053, 19.55], [3.198, 2.439, 24.958], [6.776, 5.955, 21.291], [6.728, 2.52, 21.308], [0.389, 9.448, 24.887], [3.407, 7.167, 16.26], [1.766, 9.444, 23.419], [0.356, 7.692, 22.942], [2.882, 0.696, 23.133], [3.199, 9.441, 24.945], [4.156, 2.591, 21.041], [4.896, 0.714, 21.037], [5.379, 4.233, 20.804], [0.916, 1.772, 18.611], [8.448, 5.952, 24.957], [9.601, 0.697, 24.527], [5.608, 0.704, 22.944], [1.762, 2.444, 23.432], [9.611, 9.426, 17.056], [5.637, 9.444, 24.891], [1.534, 7.504, 19.359], [7.014, 5.946, 23.429], [7.851, 2.434, 19.612], [8.129, 4.197, 23.15], [6.732, 7.643, 19.4], [3.199, 5.946, 24.955], [2.765, 5.901, 19.704], [7.016, 9.448, 23.428], [9.487, 5.836, 20.846], [8.417, 3.688, 15.87], [7.964, 9.416, 19.667], [9.698, 1.524, 16.289], [4.346, 7.691, 24.519], [1.761, 5.941, 23.432], [8.45, 9.447, 24.955], [0.164, 4.156, 20.836], [0.388, 5.948, 24.903], [7.014, 2.447, 23.434], [1.531, 9.378, 21.295], [8.965, 0.691, 19.248], [4.218, 5.993, 21.118], [1.506, 5.904, 21.343], [6.849, 4.272, 19.359], [9.446, 2.51, 20.9], [6.11, 6.862, 16.99], [1.475, 4.343, 19.32], [8.45, 2.446, 24.963], [5.637, 5.945, 24.896], [0.39, 2.443, 24.906], [2.878, 4.192, 23.146], [0.493, 4.826, 16.46], [3.107, 0.67, 19.924], [9.398, 4.639, 17.023], [6.854, 9.726, 17.825], [5.497, 0.711, 17.668], [5.797, 1.194, 15.948], [9.308, 4.017, 18.771], [7.152, 6.586, 11.71], [4.06, 7.544, 18.956], [6.169, 0.939, 19.486], [7.89, 1.658, 15.758], [4.225, 1.909, 18.005], [8.196, 7.74, 14.173], [7.532, 8.032, 12.53], [0.25, 0.313, 17.409], [1.479, 2.452, 21.22], [7.827, 8.37, 16.309], [4.169, 9.258, 20.977], [9.154, 7.809, 19.366], [5.986, 8.796, 12.835], [0.788, 9.909, 19.048], [7.244, 1.988, 17.566], [1.618, 10.489, 16.458], [7.334, 2.059, 14.137], [8.624, 6.248, 17.291], [5.842, 0.067, 14.084], [4.208, 9.789, 17.818], [4.734, 7.966, 16.964], [5.102, 0.622, 11.871]]}, "structure_after_r2SCAN": {"cell_angstrom": [10.5, 10.5, 30.0], "elements": "Si Si O O O O O Si O O Si O O O Si O O O Si O O Si Si O O O O Si O O O O Si O Si O Si O Si O O O O O Si O Si Si Si O O Si Si O O O O O O Si O O O O O Si O Si Si O Si O O O O Hf O Hf Hf Hf O O O O O O Hf Hf Hf O O O Hf Hf Hf O O O O O Hf O O O O Hf Hf O O Hf O Hf O O O Hf Hf O O O Hf Hf O O Hf O Hf Hf O Hf O Hf O O O O O O O O O O O O O O W O W O O O O O W O O W W O Lu O O O O O O O O Lu O W O", "tags": "00011101010000001100100100011011000111101101111110000000010110110001011022212212211211211212211211212222111122221212121212111122212211111111222211111111111111111111111111111", "positions_angstrom": [[7.484, 8.54, 6.001], [7.099, 0.85, 5.99], [1.597, 6.34, 5.659], [5.711, 9.2, 15.749], [5.315, 4.28, 11.886], [9.976, 0.93, 11.015], [4.735, 9.194, 8.668], [1.962, 8.962, 11.421], [6.748, 2.186, 5.123], [0.405, 9.03, 11.006], [2.865, 2.581, 6.126], [6.34, 3.605, 7.234], [8.898, 7.745, 6.048], [1.711, 3.65, 5.69], [1.023, 4.974, 6.3], [5.766, 0.5, 6.89], [2.741, 5.072, 12.234], [8.158, 4.274, 11.641], [5.43, 6.338, 5.765], [4.28, 2.982, 5.486], [6.675, 2.432, 10.671], [6.027, 9.98, 8.14], [9.657, 0.68, 7.82], [0.12, 3.331, 11.072], [5.428, 6.012, 7.38], [2.886, 7.628, 7.616], [1.308, 4.886, 7.903], [3.727, 3.932, 11.651], [1.566, 6.233, 10.139], [9.919, 5.189, 6.109], [6.616, 0.16, 9.503], [0.068, 5.646, 12.19], [6.574, 5.019, 8.017], [10.076, 2.051, 8.614], [5.82, 3.424, 5.693], [1.801, 1.732, 9.889], [5.735, 1.16, 10.427], [3.322, 2.472, 12.261], [1.598, 6.127, 11.771], [6.456, 7.503, 5.335], [4.381, 1.414, 9.6], [9.711, 5.22, 9.721], [7.07, 8.876, 7.549], [2.021, 7.602, 12.324], [6.673, 4.023, 11.0], [6.5, 4.823, 9.601], [9.679, 4.639, 11.232], [3.643, 0.91, 12.598], [9.665, 9.926, 10.547], [3.097, 2.569, 7.726], [2.08, 8.963, 5.53], [1.762, 10.338, 6.36], [2.645, 7.499, 6.011], [8.332, 1.097, 7.01], [2.472, 10.2, 7.804], [7.482, 9.965, 5.19], [10.321, 6.966, 8.059], [2.734, 8.715, 10.046], [4.007, 6.961, 5.322], [0.527, 5.83, 8.982], [2.541, 10.326, 12.074], [2.395, 1.121, 5.605], [9.458, 9.995, 8.936], [3.457, 3.809, 10.044], [0.201, 0.15, 6.69], [9.241, 6.435, 6.938], [7.943, 5.784, 7.63], [0.237, 2.047, 10.126], [3.154, 8.936, 8.538], [8.438, 9.307, 11.414], [3.147, 2.404, 9.298], [5.884, 4.93, 5.037], [5.788, 4.481, 23.057], [5.79, 7.982, 23.051], [8.316, 0.988, 23.252], [5.58, 7.937, 20.972], [8.313, 7.986, 23.248], [4.532, 0.981, 24.635], [0.344, 0.988, 20.762], [9.781, 4.484, 24.646], [3.062, 7.978, 23.242], [8.058, 10.632, 15.434], [4.194, 4.593, 19.341], [0.541, 0.994, 23.053], [6.877, 9.755, 21.382], [9.665, 9.844, 21.24], [4.533, 4.479, 24.64], [2.909, 9.524, 19.603], [0.306, 8.076, 20.912], [5.821, 2.733, 25.014], [3.976, 0.684, 14.121], [0.537, 4.482, 23.064], [9.782, 7.985, 24.635], [2.921, 2.906, 19.531], [8.155, 6.341, 19.641], [3.382, 2.727, 25.069], [6.974, 6.241, 21.39], [6.924, 2.802, 21.407], [0.573, 9.736, 24.998], [3.64, 7.388, 16.408], [1.95, 9.732, 23.53], [0.539, 7.98, 23.053], [3.066, 0.985, 23.244], [3.383, 9.729, 25.056], [4.355, 2.865, 21.136], [5.086, 0.984, 21.15], [5.579, 4.509, 20.909], [1.098, 2.058, 18.736], [8.632, 6.24, 25.068], [9.785, 0.986, 24.638], [5.792, 0.992, 23.055], [1.946, 2.732, 23.543], [9.808, 9.712, 17.185], [5.821, 9.733, 25.002], [1.739, 7.788, 19.481], [7.198, 6.234, 23.54], [8.046, 2.713, 19.702], [8.313, 4.485, 23.26], [6.925, 7.936, 19.518], [3.383, 6.234, 25.066], [2.964, 6.179, 19.828], [7.2, 9.736, 23.538], [9.684, 6.1, 20.911], [8.501, 3.959, 15.939], [8.155, 9.707, 19.788], [9.84, 1.815, 16.408], [4.53, 7.979, 24.63], [1.945, 6.229, 23.542], [8.634, 9.735, 25.066], [0.364, 4.428, 20.949], [0.572, 6.236, 25.014], [7.197, 2.736, 23.545], [1.713, 9.669, 21.401], [9.164, 0.972, 19.339], [4.412, 6.27, 21.239], [1.695, 6.188, 21.454], [7.049, 4.554, 19.46], [9.632, 2.798, 20.994], [6.345, 7.107, 17.124], [1.673, 4.624, 19.434], [8.634, 2.734, 25.074], [5.821, 6.233, 25.007], [0.573, 2.731, 25.017], [3.062, 4.481, 23.257], [0.632, 5.005, 16.474], [3.286, 0.951, 20.042], [9.547, 4.869, 17.078], [7.048, 9.989, 17.92], [5.701, 0.968, 17.769], [5.958, 1.445, 16.028], [9.493, 4.242, 18.815], [7.325, 6.654, 11.961], [4.273, 7.81, 19.075], [6.371, 1.194, 19.589], [8.038, 1.914, 15.822], [4.43, 2.169, 18.121], [8.429, 7.971, 14.312], [7.681, 8.154, 12.687], [0.411, 0.626, 17.534], [1.672, 2.732, 21.332], [8.068, 8.625, 16.423], [4.348, 9.53, 21.084], [9.346, 8.1, 19.477], [6.134, 8.908, 13.018], [0.972, 10.191, 19.162], [7.402, 2.234, 17.655], [1.773, 10.83, 16.569], [7.478, 2.27, 14.192], [8.86, 6.518, 17.378], [5.966, 0.237, 14.198], [4.41, 10.048, 17.938], [4.959, 8.197, 17.114], [5.182, 0.64, 11.89]]}, "run_times": ["melt and quench of 2 cells with the learned potential PET-MAD, 64 runs (173 atoms): 2,756 to 6,761 s each on 4 vCPUs (AMD EPYC, Intel Xeon).", "r²SCAN relaxation, 127 runs (173 atoms): 136 to 1,190 s each on 16 vCPUs (AMD EPYC, Intel Xeon).", "HSE06 single point, 4 runs (173 atoms): 491 to 932 s each on 16 vCPUs (AMD EPYC, Intel Xeon)."]}